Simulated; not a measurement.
{"formula": "TiIrPtAl", "space_group": "I-4m2", "property": "optical response and colour of a metal", "method": {"name": "r²SCAN", "program": "dft", "known_error": "In our tests on 21 metals, its reflectance near 633 nm missed the measured one by 4 percentage points in the median, but by 19 to 28 in copper, TiN and AuAl₂, and in an earlier test by 38 in VN."}, "notes": ["The spectrum is that of independent particles, without local fields or spin–orbit coupling. The free electrons' damping isn't calculated, but taken as 0.1 eV. The transitions between bands are smeared by 0.1 eV, and their lifetimes, which would smooth peaks and dips, are left out.", "A reflectance is a flat surface's at normal incidence, and the colour is that of its mirror reflection in daylight. They and ε are means over polarisations. The film is free-standing and has that mean ε, and the sunlight is AM1.5G. The sphere is far smaller than the wavelength, and a value for a range is a mean over photon energy. The dip is the lowest clear local minimum from 390 to 750 nm, and its place is only rough.", "The lowest plasmon is taken as the first energy at which ε₁ rises through zero with an ε₂ under 2, or under 5 if that zero is sharp. The strongest peak of energy loss can lie far higher. Over 8 eV ε₁ often grazes zero, so the plasmon can be many eV wide, and another zero could have counted. Its energy hasn't been tested against measurement."], "structure": {"cell": {"a": 4.007, "c": 7.249}, "sites": [["Ti", "2a", 0, 0, 0], ["Ir", "2c", 0, 0.5, 0.25], ["Pt", "2d", 0, 0.5, 0.75], ["Al", "2b", 0, 0, 0.5]], "relaxed_in": "r²SCAN", "starting_structure": "a calculated one from the Alexandria database"}, "values": {"unscreened_plasma_energy_of_free_electrons_eV": 2.41, "least_unscreened_plasma_energy_over_polarisations_eV": 1.62, "polarisation_of_plasmon_and_onset": "along c", "lowest_plasmon_eV": 19.67, "interband_onset_eV": null, "reflectance_percent": {"450 nm": 54, "550 nm": 51, "633 nm": 51, "650 nm": 50}, "permittivity_at_633_nm": {"ε1": 16, "ε2": 22}, "dip_in_reflectance": {"wavelength_nm": 690, "reflectance_percent": 49}, "interband_ε2": {"0.5 eV": 34, "0.75 eV": 31, "1 eV": 34, "1.25 eV": 30, "1.5 eV": 22, "2 eV": 22, "3 eV": 26, "5 eV": 9.5}, "colour_CIELAB": {"L*": 77, "a*": 1, "b*": -3, "C*": 3}, "sunlight_absorbed_by_an_opaque_piece_percent": 46, "daylight_through_a_10_nm_film_percent": 17, "width_of_hyperbolic_range_eV": 0.0, "absorption_of_a_small_sphere_in_water_um2_per_um3": {"400 to 700 nm": 8.0, "700 to 1350 nm": 3.7}, "mean_interband_ε2_from_800_to_2500_nm": 31}, "ground_state": {"method": "r²SCAN", "program": "dft", "energy_above_hull_meV_per_atom": 8, "magnetic_order": "none"}, "notes_on_the_results": {"notes": ["The free electrons' plasma energy is 2.41 eV (1.6 across c and 3.5 along c). The plasmon is given for light polarised along c, where the crystal conducts best. That polarisation's ε₁ first rises through zero at 0.36 eV, but with an ε₂ of 82 that is too damped to count as a plasmon. The lowest zero that is sharp, or has little loss, is the plasmon at 19.67 eV.", "Up to 8 eV, the mean ε₂ of the transitions between bands has local peaks of 36 at 0.6 eV and 28 at 2.6 eV. For light polarised along c, the ε₂ of the transitions between bands is already over 1 at 0.3 eV, the lowest energy that is looked at, so no onset is given. A clear window, in which it stays under 1 just above the plasmon, is looked for only where the plasmon lies under 5 eV.", "At 633 nm, depending on the polarisation, it reflects 52% across c and 47% along c, a contrast of 5 points.", "The absorption of a small sphere of it in water has no strong, clear peak between 0.5 and 5 eV, but rises to 56 μm² per μm³ by 5 eV. The sphere's plasmon needs ε₁ near −3.5 and a small ε₂.", "From 1.15 eV to 1.70 eV, ε₁ is negative for one polarisation and positive for another, and that is the widest of several such stretches. But to count as hyperbolic it has to be larger in size than ε₂ in both, and no such range is 0.05 eV wide. Within that stretch it comes nearest at 1.52 eV, where ε is 20 + 21i across c and −8.9 + 23i along c."]}, "run_times": {"this_property": ["r²SCAN single point with independent-particle optics (4 atoms, 972 k-points, 486-point k-mesh for the optics, 60 bands, k·p interpolation between the k-points): 47 s on 4 vCPUs (AMD EPYC)."]}}